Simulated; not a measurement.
{"formula": "Sr2Pt3Zn4Ga", "space_group": "P-4m2", "property": "relaxed structure and formation energy", "method": {"name": "r²SCAN", "program": "our DFT code", "known_error": "On alloys and other crystals with few anions or none in our tests, it missed measured formation enthalpies by 0.05 eV per atom and volumes by 1.5% on average. Its competing phases and elements may have used any of our builds. Put on one zero, their energies agreed within 0.13 meV per atom in nine of ten, but about one magnetic run in fifty ended in another state."}, "notes": ["A learned potential took the relaxation's first steps, and DFT finished it. No distortion of lower symmetry was looked for, except any that an order of spins or orbitals brings, so the crystal may be unstable against one.", "The values with spin–orbit coupling rest on a further run, with no atom moved. All the others leave it out. In our tests on six compounds, our DFT code and VASP differed by 0.01 eV per atom on average in the coupling's effect on the formation energy.", "The hull is built from a list of measured and predicted phases of these elements, in the same method. Most of those were relaxed by a learned potential and then loosely by DFT, which in a few left the potential's cell as it was.", "In our tests the cohesive energies of 22 transition metals missed by 0.4 eV per atom on average, and a compound carries its elements' errors in proportion.", "The states at the Fermi level are averaged over about 0.1 eV.", "A label such as Pt1 counts that element's sites, in the structure's order.", "The formation energy is relative to fcc Sr (ferromagnetic in r²SCAN, unlike the real metal; the moments lower that metal by about 8 meV per Sr atom), fcc Pt, hcp Zn and α-Ga.", "Our list of phases has no other structure of this formula, so none was compared."], "values": {"formation_energy_eV_per_atom": -0.658, "energy_above_hull_meV_per_atom": 61, "cohesive_energy_eV_per_atom": 3.59, "band_gap_eV": 0.0, "states_at_fermi_level_per_eV_per_atom": 0.41, "unenhanced_sommerfeld_coefficient_mJ_per_K2_per_mol_of_atoms": 0.96, "density_g_per_cm3": 9.24, "volume_Å3_per_atom": 19.61, "magnetic_order": "none", "formation_energy_with_spin_orbit_eV_per_atom": -0.631, "band_gap_with_spin_orbit_eV": 0.0, "states_at_fermi_level_with_spin_orbit_per_eV_per_atom": 0.42, "dimensions_of_bonding": 3, "is_polar": false, "nearest_neighbours_Å": {"Pt–Zn": 2.54, "Zn–Ga": 2.58, "Sr–Pt": 3.25}, "neighbours": {"Sr": "6 Pt (4 at 3.25 and 2 at 3.47 Å), 8 Zn (4 at 3.26 and 4 at 3.44 Å) and 2 Ga at 3.47 Å", "Pt1": "4 Zn at 2.58 Å, 4 Ga at 3.00 Å and 4 Sr at 3.47 Å [distorted cuboctahedron]", "Pt2": "5 Zn (1 at 2.54 and 4 at 2.57 Å) and 4 Sr at 3.25 Å", "Zn1 and Zn2": "4 Pt at 2.57 Å, 4 Zn at 3.00 Å and 4 Sr at 3.44 Å [distorted cuboctahedron]", "Zn3": "3 Pt (1 at 2.54 and 2 at 2.58 Å), 2 Ga at 2.58 Å and 4 Sr at 3.26 Å", "Ga": "4 Zn at 2.58 Å, 4 Pt at 3.00 Å and 4 Sr at 3.47 Å [distorted cuboctahedron]"}, "lowest_mixture_of_other_formulas": [{"formula": "SrPt2Zn4", "space_group": "P4_2/mnm", "share_of_atoms": 0.7, "formation_energy_eV_per_atom": -0.633, "structure_is_by_analogy": true}, {"formula": "SrPtGa", "space_group": "P2_13", "share_of_atoms": 0.3, "formation_energy_eV_per_atom": -0.92, "structure_is_from": "Alexandria"}], "energy_above_that_mixture_meV_per_atom": 61}, "structure": {"cell": {"a": 4.239, "c": 10.916}, "sites": [["Sr", "2g", 0, 0.5, 0.252], ["Pt", "1a", 0, 0, 0], ["Pt", "2g", 0, 0.5, 0.6327], ["Zn", "1c", 0.5, 0.5, 0.5], ["Zn", "1d", 0, 0, 0.5], ["Zn", "2g", 0, 0.5, 0.8658], ["Ga", "1b", 0.5, 0.5, 0]], "relaxed_in": "r²SCAN", "before_relaxation": {"source": "a calculated one from the Alexandria database", "space_group": "P-4m2", "cell": {"a": 4.303, "c": 10.946}, "sites": [["Sr", "2g", 0, 0.5, 0.252], ["Pt", "1a", 0, 0, 0], ["Pt", "2g", 0, 0.5, 0.6327], ["Zn", "1c", 0.5, 0.5, 0.5], ["Zn", "1d", 0, 0, 0.5], ["Zn", "2g", 0, 0.5, 0.8665], ["Ga", "1b", 0.5, 0.5, 0]]}}, "notes_on_the_results": {"notes": ["No lower state came from starting with parallel spins."]}, "run_times": {"relaxation_and_ground_state": ["The learned potential PET-MAD, first guess at the structure, which DFT may not use (10 atoms): 12 s on 4 vCPUs (AMD EPYC).", "Our DFT code, r²SCAN single point, 5 runs (10 atoms): from 14 s (196 k-points, spin-polarised, light settings) to 41 s (432 k-points) on 4 vCPUs (AMD EPYC), summing to 2.1 min.", "Our DFT code, r²SCAN relaxation (10 atoms, 196 k-points, 5 steps): 10 s on 16 vCPUs (AMD EPYC).", "Our DFT code, r²SCAN single point with band energies (10 atoms, 256 k-points, bands at 130 k-points): 15 s on 16 vCPUs (AMD EPYC).", "Our DFT code, r²SCAN single point with density of states (10 atoms, 147 k-points, 1,176-point k-mesh for the density of states): 13 s on 16 vCPUs (AMD EPYC).", "Our DFT code, r²SCAN+SOC single point with density of states (10 atoms, 147 k-points, 1,176-point k-mesh for the density of states): 48 s on 16 vCPUs (AMD EPYC).", "Together these used 32 vCPU-minutes."]}}